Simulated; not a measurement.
{"formula": "Zr4RuZn3", "space_group": "P4/mmm", "property": "Bader charges", "method": {"name": "r²SCAN, with Bader's analysis of the density", "program": "our DFT code", "known_error": "In our tests on over 100 crystals, our DFT code's and VASP's mean charges of an element differed by 0.01 e in the median, and by about 0.3 e at most, in perchlorates, where our DFT code's match a calculation with all the electrons."}, "notes": ["Sites are numbered by element in the order of the structure's list, and are given only where an element's atoms differ by 0.05 e or more.", "A Bader charge is not an oxidation state: in a salt it's usually smaller, and in an alloy it also counts how the atoms share the space.", "Our own script averages the atoms' charges, and gives any maximum of the density on a bond between two like atoms of a non-metal or metalloid to those atoms.", "Electrons between the atoms, as in an electride, count as an atom's unless the density has a maximum there."], "structure": {"cell": {"a": 3.3, "c": 13.281}, "sites": [["Zr", "2g", 0, 0, 0.1209], ["Zr", "2g", 0, 0, 0.3738], ["Ru", "1c", 0.5, 0.5, 0], ["Zn", "1d", 0.5, 0.5, 0.5], ["Zn", "2h", 0.5, 0.5, 0.2486]], "relaxed_in": "r²SCAN", "starting_structure": "a calculated one from the Alexandria database"}, "values": {"mean_charges_e": {"Zr": 1.25, "Ru": -1.71, "Zn": -1.09}, "charges_of_unlike_sites_e": {"Zr1": 1.38, "Zr2": 1.12}, "mean_basin_volumes_Å3": {"Zr": 15.7, "Ru": 22.9, "Zn": 19.6}}, "ground_state": {"method": "r²SCAN", "program": "our DFT code", "energy_above_hull_meV_per_atom": 16, "magnetic_order": "none"}, "run_times": {"this_property": ["Our DFT code, r²SCAN single point with Bader charges (8 atoms, 676 k-points): 31 s on 4 vCPUs (AMD EPYC)."]}}